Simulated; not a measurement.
{"formula": "YTiO3", "space_group": "Pnma", "property": "the optical frequencies, with the atoms that move in each", "method": {"name": "lattice dynamics at Γ, starting from the crystal as relaxed in r²SCAN", "program": "our DFT code", "run_in": "r²SCAN", "as_run": ["Our DFT code calculated the vibrations at Γ from displacements in r²SCAN, for the relaxed crystal, in its magnetic order."], "in_general": "The harmonic frequencies at the zone centre of the primitive cell are calculated in the ground state's own method and magnetic order, for a metal or an insulator. They leave out the longitudinal shift, anharmonicity and the rest of the zone, so they can't show that a crystal is stable. Against 15 or more crystals' measurements, r²SCAN's and HSE06's highest frequency was typically 2 or 3% off, more if soft. Our DFT code gives the force constants, or VASP the forces on displaced atoms, from which our own scripts take them. The scripts impose the crystal's symmetry and the acoustic sum rule, and find the modes."}, "notes": ["Our DFT code calculated the vibrations at Γ from displacements in r²SCAN, for the relaxed crystal, in its magnetic order."], "values": {"lowest_optical_vibration_at_Γ_in_cm⁻¹": 107, "highest_vibration_at_Γ_without_the_longitudinal_shift_in_cm⁻¹": 607}, "structure": {"cell": {"a": 5.708, "b": 7.597, "c": 5.305}, "sites": [["Y", "4c", 0.0752, 0.25, 0.4761], ["Ti", "4a", 0, 0, 0], ["O", "4c", 0.4567, 0.25, 0.6227], ["O", "8d", 0.1925, 0.5573, 0.6904]], "relaxed_in": "r²SCAN", "starting_structure": "a measured one from the Crystallography Open Database"}, "notes_on_the_results": {"notes": ["Optical vibrations at Γ in cm⁻¹, each with the element that has the largest share of its kinetic energy: 107 (77% Y), 135 (74% Y), 139 (92% Y), 146 (91% Y), 149 (73% Y), 155 (93% Y), 165 (78% Y), 168 (88% Y), 172 (48% O), 180 (43% Ti), 197 (74% Ti), 204 (45% Y), 214 (96% Y), 226 (89% Ti), 233 (45% Y), 262 (68% Ti), 264 (84% O), 275 (85% O), 282 (61% O), 301 (89% O), 305 (77% Ti), 307 (97% O), 308 (95% O), 317 (98% O), 318 (82% Ti), 319 (99% O), 322 (69% O), 330 (93% O), 335 (70% Ti), 341 (71% O), 354 (53% O), 354 (47% Ti), 362 (55% Ti), 364 (80% O), 366 (55% Ti), 395 (98% O), 404 (76% O), 408 (97% O), 413 (74% Ti), 437 (83% O), 445 (99% O), 447 (100% O), 476 (89% O), 478 (99% O), 480 (98% O), 489 (90% O), 501 (97% O), 504 (89% O), 505 (100% O), 513 (100% O), 516 (92% O), 521 (95% O), 530 (89% O), 534 (100% O), 542 (77% O), 550 (100% O), 607 (97% O). In a polar crystal these are the transverse frequencies.", "Each element's frequency in cm⁻¹, if one of its atoms moved in every primitive cell, all in step, with the other atoms held, as a root mean square over sites and directions: Y 189, Ti 313 and O 415. The root mean square of all the frequencies at Γ, with the three acoustic ones as zero, is 360 cm⁻¹."]}, "run_times": {"this_calculation": ["Our DFT code, r²SCAN finite-difference Γ-point phonons with their ground state (20 atoms, 180 k-points, spin-polarised): 7.4 min on 16 vCPUs (AMD EPYC)."]}}